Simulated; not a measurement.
{"material": "amorphous Al₁O₁.₂₉N₀.₁₄ on monolayer MoS₂", "family": "amorphous insulators on monolayer channels", "design": {"channel": "MoS2", "host": "Al", "guest": null, "share": 0.1, "nitrogen": 0.1}, "what": "one periodic stack of amorphous Al₁O₁.₂₉N₀.₁₄ and monolayer MoS₂, with two interfaces", "formula": "Al57Mo12H8N9O76S24", "method": "A stack is periodic, with one perfect trigonal prismatic sheet of 12 formula units between the two faces of a film of the insulator. The film was melted and quenched alone by the learned potential PET-MAD, with every mass set to 25 u, and four hydrogens on each face, which extra anions balance (two H₂O in an oxide). Restraints kept it within 21 Å, the anions apart, and each hydrogen on an anion near its face. That potential, with D3's dispersion, laid the sheet on the film and set the stack's height. Then r²SCAN+rVV10 relaxed its atoms for up to about eight steps at Γ, and r²SCAN at one other k-point lined up the sheet and the film's middle by the potentials at their atoms. The insulator's edges are medians over 6 cells of the glass alone, which PET-MAD quenched and r²SCAN relaxed. They are from PBE0 with 1/ε∞ of exact exchange, in one snapshot of PET-MAD's zero-point and 300 K vibrations. The sheet is cut from the 2H crystal, as r²SCAN+rVV10 relaxes that. Its edges are the free sheet's in HSE06, each moved as spin–orbit coupling moves r²SCAN's. The code is our DFT code, but for the crystal, the spin–orbit shifts and the glass's ε∞, which are VASP's.", "check_against_measurements": {"summary": "This method failed its check, against 20 barriers for holes by photoemission on MoS₂ and WS₂ of one or more layers. A change of insulator was 1.31 eV off (root mean square), where 0.5 was allowed and predicting no change gives 1.28. The values were 1.0 eV off, and the worst, one each of TiO₂ and ZnO, 2.5 eV. Three changes of channel on silica were 0.95 eV off, against 0.57. Six conduction edges by internal photoemission were from 0.4 eV too low to 1.4 eV too high. These figures are from before hydrogen was tethered to the anions in the melt. The channel's gap, which the barrier for electrons subtracts, is unchecked, as are the density, the permittivity and the bonds.", "properties": {}}, "caveats": ["The barriers rest on the dipoles of the film's faces, which the potential and the assumed amount of hydrogen set, and the standard errors leave that out. The potential feels no long-range field, and nothing keeps a film unpolarised. So a stack's barriers are for the film's middle, between faces whose own can differ by 2 eV. An insulator that is grown on a sheet may meet it quite differently, and its screening of the sheet's gap isn't included.", "A stack has a gap if r²SCAN gives it over 0.3 eV at its one k-point. The others are averaged in, and the mean is unsound if they are the majority.", "By our own rule, a cell is partly crystallised if its cations' strongest Bragg peak is over half a perfect crystal's. Glassy ones have 0.15 to 0.4 of it, and some lie between.", "The hybrid's gaps of these glasses can miss those of real films by about 2 eV either way. Silica's is 9.9 eV against a measured 8.9 (Afanas'ev and Stesmans, 2000).", "The quick quench leaves defects in some films, such as molecules of water, or silicon with under four anions."], "against_photoemission": "This very pair wasn't compared. In the check's Al₂O₃ on monolayer MoS₂, the insulator's conduction edge over the channel's valence edge is 0.31 eV above one group's measured value, and the barrier for holes is 0.61 eV below one group's measured value. In the check's Al₂O₃ on multilayer MoS₂, the barrier for holes is within 0.1 eV of the median of 2 series of measurements (whose values span 0.0 eV). Nitrogen moves the valence edge, and this design may miss by another amount.", "this_stack": {"electron_barrier_ev": 2.517, "hole_barrier_ev": 1.875, "r2scan_gap_at_one_k_point_ev": 0.989}, "mean_of_all_stacks": {"electron_barrier_ev": 2.194, "hole_barrier_ev": 2.197, "percent_with_a_gap": 100.0}, "partly_crystallised": false, "strongest_bragg_peak_of_the_cations": 0.211, "closest_pair_across_without_hydrogen": {"atoms": "S–O", "angstrom": 2.9}, "hydrogens_on_no_anion": 0, "oxygens_with_two_or_more_hydrogens": 1, "quench_ps": 14.4, "structure_from_learned_potential": {"lattice_angstrom": [[11.0, 0.0, 0.0], [-5.5, 9.526, 0.0], [0.0, 0.0, 27.611]], "sites_fractional": [["Mo", 0.1568, 0.6459, 0.047], ["S", 0.8237, 0.3125, 0.9907], ["S", 0.8239, 0.313, 0.1034], ["Mo", 0.3244, 0.9794, 0.0465], ["S", 0.9904, 0.6451, 0.9905], ["S", 0.9906, 0.6464, 0.1031], ["Mo", 0.1569, 0.1447, 0.0462], ["S", 0.8232, 0.8118, 0.9905], ["S", 0.8247, 0.8127, 0.103], ["Mo", 0.3221, 0.4774, 0.0473], ["S", 0.9897, 0.1461, 0.9904], ["S", 0.9909, 0.146, 0.1029], ["Mo", 0.4902, 0.8127, 0.0474], ["S", 0.1566, 0.479, 0.9909], ["S", 0.1559, 0.4793, 0.1034], ["Mo", 0.491, 0.3118, 0.0467], ["S", 0.1574, 0.9784, 0.99], ["S", 0.1571, 0.9783, 0.1024], ["Mo", 0.6575, 0.6447, 0.0472], ["S", 0.3242, 0.3128, 0.9904], ["S", 0.3237, 0.3103, 0.1023], ["Mo", 0.8235, 0.9789, 0.0468], ["S", 0.489, 0.6436, 0.9919], ["S", 0.4902, 0.6452, 0.1035], ["Mo", 0.6572, 0.1464, 0.0471], ["S", 0.3242, 0.8121, 0.9907], ["S", 0.3233, 0.8133, 0.1032], ["Mo", 0.8241, 0.4789, 0.047], ["S", 0.4914, 0.1461, 0.9904], ["S", 0.4901, 0.1456, 0.1031], ["Mo", 0.9906, 0.8119, 0.0465], ["S", 0.6575, 0.4787, 0.9908], ["S", 0.6572, 0.4783, 0.1033], ["Mo", 0.9898, 0.3127, 0.047], ["S", 0.6567, 0.9795, 0.9909], ["S", 0.6575, 0.9799, 0.1034], ["O", 0.5995, 0.7875, 0.8962], ["Al", 0.9522, 0.1743, 0.4354], ["O", 0.5143, 0.3193, 0.5785], ["O", 0.6687, 0.8308, 0.4662], ["O", 0.9415, 0.0136, 0.4496], ["N", 0.375, 0.5829, 0.4616], ["N", 0.6268, 0.43, 0.7878], ["O", 0.4921, 0.69, 0.679], ["O", 0.721, 0.9844, 0.3971], ["O", 0.2288, 0.2295, 0.7746], ["O", 0.4257, 0.8091, 0.6141], ["O", 0.3087, 0.3586, 0.4085], ["O", 0.5427, 0.6302, 0.367], ["O", 0.2646, 0.5792, 0.3688], ["Al", 0.0327, 0.6414, 0.7509], ["Al", 0.341, 0.8118, 0.6695], ["O", 0.9691, 0.3772, 0.5328], ["N", 0.729, 0.7006, 0.7234], ["Al", 0.1324, 0.6563, 0.3701], ["O", 0.7224, 0.9796, 0.7061], ["Al", 0.5203, 0.713, 0.6068], ["O", 0.9981, 0.8829, 0.624], ["Al", 0.1012, 0.4191, 0.716], ["Al", 0.3832, 0.5056, 0.6718], ["Al", 0.2206, 0.5704, 0.3076], ["O", 0.2149, 0.6271, 0.676], ["Al", 0.32, 0.7167, 0.4673], ["O", 0.002, 0.2394, 0.7375], ["O", 0.6956, 0.6702, 0.2785], ["O", 0.918, 0.68, 0.7907], ["N", 0.3046, 0.1816, 0.6363], ["O", 0.2067, 0.3742, 0.6799], ["N", 0.9344, 0.5818, 0.6921], ["O", 0.9803, 0.6225, 0.4864], ["Al", 0.3111, 0.2235, 0.713], ["Al", 0.6827, 0.0162, 0.3363], ["Al", 0.8978, 0.9782, 0.6047], ["Al", 0.386, 0.5469, 0.397], ["Al", 0.2731, 0.3908, 0.2682], ["O", 0.778, 0.3458, 0.619], ["Al", 0.7909, 0.524, 0.8243], ["O", 0.1889, 0.1122, 0.2105], ["O", 0.193, 0.7138, 0.4299], ["Al", 0.5532, 0.6843, 0.3085], ["O", 0.0529, 0.7649, 0.3784], ["O", 0.663, 0.4097, 0.6903], ["Al", 0.0558, 0.2679, 0.6369], ["Al", 0.1909, 0.2222, 0.3687], ["Al", 0.1611, 0.0002, 0.6536], ["O", 0.8467, 0.8384, 0.3626], ["O", 0.9913, 0.3861, 0.6623], ["Al", 0.7269, 0.1712, 0.6011], ["Al", 0.7854, 0.2877, 0.5083], ["O", 0.0182, 0.4942, 0.3424], ["Al", 0.2741, 0.1596, 0.8254], ["O", 0.8873, 0.7662, 0.5382], ["O", 0.9307, 0.2006, 0.8232], ["O", 0.3589, 0.3503, 0.5205], ["O", 0.8848, 0.1599, 0.6], ["O", 0.3946, 0.2806, 0.8637], ["O", 0.0961, 0.0847, 0.8467], ["Al", 0.3547, 0.9177, 0.3093], ["O", 0.3096, 0.0252, 0.2829], ["O", 0.9448, 0.9864, 0.76], ["O", 0.1562, 0.0554, 0.3782], ["Al", 0.8076, 0.6145, 0.4948], ["O", 0.6728, 0.1417, 0.5432], ["Al", 0.6084, 0.3029, 0.7435], ["Al", 0.6706, 0.8049, 0.6872], ["Al", 0.8892, 0.3132, 0.7918], ["O", 0.8477, 0.4091, 0.8313], ["Al", 0.5311, 0.3552, 0.5093], ["O", 0.1197, 0.3963, 0.2831], ["O", 0.5176, 0.744, 0.5455], ["O", 0.7669, 0.5929, 0.6166], ["O", 0.4364, 0.4284, 0.7165], ["Al", 0.6972, 0.4234, 0.5856], ["O", 0.7861, 0.8248, 0.8261], ["O", 0.0364, 0.2438, 0.3781], ["O", 0.1587, 0.3069, 0.5845], ["O", 0.1865, 0.7946, 0.7489], ["Al", 0.9758, 0.3194, 0.3299], ["Al", 0.0447, 0.1595, 0.7938], ["O", 0.7998, 0.1733, 0.4626], ["O", 0.4321, 0.5145, 0.6113], ["O", 0.5136, 0.5784, 0.8139], ["O", 0.0425, 0.4824, 0.7632], ["O", 0.0923, 0.2761, 0.4798], ["Al", 0.7969, 0.8653, 0.4197], ["O", 0.3743, 0.9923, 0.5589], ["O", 0.975, 0.0414, 0.5453], ["Al", 0.0305, 0.8994, 0.3529], ["Al", 0.547, 0.6703, 0.4932], ["N", 0.7351, 0.4248, 0.5196], ["O", 0.2308, 0.7372, 0.3111], ["Al", 0.3604, 0.0213, 0.4942], ["O", 0.0288, 0.6299, 0.5903], ["Al", 0.616, 0.0661, 0.7046], ["Al", 0.0569, 0.5689, 0.5314], ["N", 0.0077, 0.9335, 0.288], ["O", 0.8862, 0.7673, 0.451], ["O", 0.2749, 0.9237, 0.6483], ["Al", 0.6394, 0.6934, 0.8579], ["N", 0.4523, 0.9078, 0.4802], ["Al", 0.7748, 0.5912, 0.6815], ["Al", 0.9323, 0.7241, 0.5925], ["O", 0.6724, 0.8712, 0.2996], ["Al", 0.0196, 0.2336, 0.5407], ["Al", 0.4085, 0.8414, 0.5499], ["Al", 0.5714, 0.5422, 0.7561], ["Al", 0.8666, 0.8045, 0.7716], ["Al", 0.3034, 0.9744, 0.7425], ["Al", 0.0543, 0.5752, 0.6477], ["O", 0.3819, 0.5773, 0.2816], ["O", 0.4439, 0.9322, 0.7186], ["Al", 0.6395, 0.981, 0.4555], ["O", 0.4349, 0.1706, 0.7356], ["O", 0.1836, 0.0287, 0.716], ["Al", 0.0652, 0.77, 0.4448], ["Al", 0.4102, 0.0886, 0.6148], ["O", 0.317, 0.3669, 0.2103], ["Al", 0.3464, 0.3286, 0.5867], ["O", 0.7175, 0.8389, 0.6242], ["O", 0.6907, 0.5637, 0.8702], ["Al", 0.183, 0.0693, 0.2761], ["O", 0.2966, 0.0146, 0.8089], ["Al", 0.9851, 0.926, 0.4974], ["O", 0.6175, 0.557, 0.493], ["Al", 0.5282, 0.4289, 0.8414], ["O", 0.9943, 0.0883, 0.659], ["O", 0.5076, 0.9666, 0.3362], ["N", 0.7389, 0.2416, 0.7343], ["Al", 0.8142, 0.3771, 0.6829], ["O", 0.4609, 0.1954, 0.4788], ["Al", 0.9078, 0.0716, 0.7137], ["O", 0.1573, 0.9289, 0.4828], ["O", 0.2416, 0.6839, 0.5276], ["Al", 0.8251, 0.8519, 0.299], ["Al", 0.2773, 0.3845, 0.4718], ["O", 0.8147, 0.179, 0.3173], ["O", 0.2453, 0.2472, 0.3045], ["O", 0.5793, 0.0973, 0.6423], ["H", 0.1023, 0.062, 0.1928], ["H", 0.7141, 0.5953, 0.2852], ["H", 0.3589, 0.4383, 0.186], ["H", 0.2427, 0.2167, 0.2011], ["H", 0.8043, 0.9197, 0.8307], ["H", 0.0729, 0.1047, 0.8782], ["H", 0.509, 0.76, 0.9095], ["H", 0.2396, 0.9262, 0.8249]]}, "structure_after_r2scan": {"lattice_angstrom": [[11.0, 0.0, 0.0], [-5.5, 9.526, 0.0], [0.0, 0.0, 27.611]], "sites_fractional": [["Mo", 0.1293, 0.5993, 0.0428], ["S", 0.7955, 0.2655, 0.9866], ["S", 0.7967, 0.2671, 0.0999], ["Mo", 0.2963, 0.9328, 0.0429], ["S", 0.9625, 0.599, 0.9861], ["S", 0.9628, 0.5997, 0.0993], ["Mo", 0.1291, 0.0988, 0.0428], ["S", 0.7952, 0.766, 0.9863], ["S", 0.7961, 0.7655, 0.0994], ["Mo", 0.2951, 0.4317, 0.0433], ["S", 0.9622, 0.0992, 0.9864], ["S", 0.9629, 0.0992, 0.0996], ["Mo", 0.463, 0.7662, 0.0433], ["S", 0.1291, 0.4322, 0.9864], ["S", 0.1288, 0.4329, 0.0997], ["Mo", 0.4626, 0.2657, 0.0429], ["S", 0.1296, 0.9326, 0.9861], ["S", 0.1289, 0.9319, 0.0992], ["Mo", 0.6291, 0.5987, 0.043], ["S", 0.2956, 0.2658, 0.9863], ["S", 0.2957, 0.2647, 0.0992], ["Mo", 0.7956, 0.9325, 0.0432], ["S", 0.4613, 0.5977, 0.9871], ["S", 0.4625, 0.5985, 0.0998], ["Mo", 0.6294, 0.1, 0.0438], ["S", 0.2969, 0.7661, 0.9864], ["S", 0.2957, 0.766, 0.0995], ["Mo", 0.7961, 0.4327, 0.0429], ["S", 0.4634, 0.0996, 0.9865], ["S", 0.4617, 0.0994, 0.0998], ["Mo", 0.9624, 0.7657, 0.0426], ["S", 0.629, 0.4321, 0.9863], ["S", 0.6293, 0.4324, 0.0995], ["Mo", 0.9624, 0.2661, 0.0431], ["S", 0.6295, 0.9349, 0.9875], ["S", 0.6295, 0.9327, 0.1001], ["O", 0.589, 0.7851, 0.8972], ["Al", 0.9631, 0.1884, 0.437], ["O", 0.5199, 0.3155, 0.5811], ["O", 0.6775, 0.8421, 0.467], ["O", 0.9503, 0.0264, 0.4502], ["N", 0.3817, 0.5934, 0.4624], ["N", 0.6344, 0.4415, 0.7894], ["O", 0.5016, 0.6999, 0.6785], ["O", 0.7243, 0.9919, 0.3971], ["O", 0.2357, 0.2396, 0.7761], ["O", 0.4399, 0.8262, 0.6142], ["O", 0.3156, 0.3697, 0.4092], ["O", 0.5465, 0.6412, 0.3672], ["O", 0.2687, 0.5888, 0.3685], ["Al", 0.0398, 0.6529, 0.7526], ["Al", 0.351, 0.8306, 0.6678], ["O", 0.978, 0.3905, 0.5335], ["N", 0.7361, 0.7117, 0.7249], ["Al", 0.1317, 0.6583, 0.3721], ["O", 0.73, 0.991, 0.7072], ["Al", 0.5287, 0.7248, 0.6073], ["O", 0.0064, 0.8952, 0.6253], ["Al", 0.1072, 0.4281, 0.7181], ["Al", 0.3926, 0.5155, 0.6725], ["Al", 0.2466, 0.5951, 0.3069], ["O", 0.2249, 0.6481, 0.6756], ["Al", 0.3271, 0.7277, 0.4687], ["O", 0.011, 0.2496, 0.739], ["O", 0.7069, 0.6772, 0.2803], ["O", 0.9235, 0.6905, 0.7929], ["N", 0.311, 0.1979, 0.6384], ["O", 0.2149, 0.3899, 0.6809], ["N", 0.9409, 0.5936, 0.6937], ["O", 0.987, 0.6343, 0.4882], ["Al", 0.3176, 0.233, 0.7141], ["Al", 0.691, 0.0252, 0.336], ["Al", 0.9071, 0.9914, 0.6057], ["Al", 0.3907, 0.5575, 0.3975], ["Al", 0.2702, 0.4006, 0.2676], ["O", 0.7883, 0.359, 0.6202], ["Al", 0.7973, 0.535, 0.8265], ["O", 0.187, 0.116, 0.2111], ["O", 0.1979, 0.7199, 0.4315], ["Al", 0.5654, 0.6938, 0.3084], ["O", 0.0634, 0.778, 0.3797], ["O", 0.6701, 0.4198, 0.6917], ["Al", 0.0647, 0.2814, 0.638], ["Al", 0.1975, 0.2346, 0.3688], ["Al", 0.1721, 0.013, 0.6541], ["O", 0.8566, 0.8512, 0.3633], ["O", 0.9996, 0.3989, 0.6643], ["Al", 0.7368, 0.1842, 0.602], ["Al", 0.7945, 0.3005, 0.5088], ["O", 0.0006, 0.4941, 0.3532], ["Al", 0.281, 0.1704, 0.8271], ["O", 0.893, 0.7781, 0.5393], ["O", 0.9389, 0.2133, 0.8249], ["O", 0.3696, 0.3607, 0.522], ["O", 0.8945, 0.1734, 0.601], ["O", 0.4011, 0.2923, 0.8655], ["O", 0.103, 0.0968, 0.8483], ["Al", 0.3591, 0.9284, 0.3103], ["O", 0.3223, 0.0406, 0.2828], ["O", 0.9511, 0.9971, 0.7617], ["O", 0.1676, 0.0686, 0.376], ["Al", 0.8147, 0.626, 0.4956], ["O", 0.6829, 0.1557, 0.5442], ["Al", 0.6153, 0.3137, 0.7451], ["Al", 0.6785, 0.8165, 0.6877], ["Al", 0.8948, 0.3248, 0.7938], ["O", 0.854, 0.42, 0.834], ["Al", 0.5401, 0.3649, 0.5092], ["O", 0.1275, 0.4206, 0.2869], ["O", 0.5261, 0.7544, 0.5459], ["O", 0.7718, 0.6027, 0.6175], ["O", 0.4433, 0.4388, 0.718], ["Al", 0.7042, 0.4323, 0.5869], ["O", 0.7912, 0.8356, 0.8276], ["O", 0.0444, 0.2554, 0.3794], ["O", 0.1673, 0.3207, 0.5855], ["O", 0.1922, 0.8066, 0.7519], ["Al", 0.9795, 0.3347, 0.3336], ["Al", 0.0521, 0.1713, 0.7951], ["O", 0.8086, 0.1848, 0.4632], ["O", 0.4415, 0.5241, 0.6118], ["O", 0.5196, 0.5883, 0.8147], ["O", 0.0482, 0.4931, 0.7646], ["O", 0.1027, 0.2882, 0.4814], ["Al", 0.8055, 0.8779, 0.4202], ["O", 0.385, 0.0081, 0.5588], ["O", 0.9838, 0.0538, 0.5462], ["Al", 0.0393, 0.9098, 0.3533], ["Al", 0.5553, 0.6813, 0.4936], ["N", 0.7411, 0.4358, 0.521], ["O", 0.2336, 0.7472, 0.3113], ["Al", 0.3694, 0.0328, 0.4941], ["O", 0.0337, 0.6416, 0.5916], ["Al", 0.6234, 0.078, 0.7053], ["Al", 0.0655, 0.5824, 0.5328], ["N", 0.0174, 0.9401, 0.2879], ["O", 0.8941, 0.7793, 0.4519], ["O", 0.2873, 0.9423, 0.6471], ["Al", 0.6438, 0.703, 0.8587], ["N", 0.4606, 0.9191, 0.4805], ["Al", 0.7807, 0.6015, 0.6825], ["Al", 0.9376, 0.7359, 0.5935], ["O", 0.6833, 0.8804, 0.2993], ["Al", 0.0278, 0.2462, 0.5418], ["Al", 0.42, 0.8575, 0.5505], ["Al", 0.5782, 0.5529, 0.7573], ["Al", 0.8735, 0.8152, 0.7731], ["Al", 0.3109, 0.9852, 0.7441], ["Al", 0.0626, 0.5894, 0.6491], ["O", 0.3944, 0.5884, 0.2801], ["O", 0.4503, 0.9442, 0.719], ["Al", 0.6469, 0.9911, 0.4557], ["O", 0.4418, 0.1816, 0.7379], ["O", 0.1915, 0.0384, 0.7168], ["Al", 0.0727, 0.7802, 0.4459], ["Al", 0.425, 0.1163, 0.6128], ["O", 0.2946, 0.3733, 0.2075], ["Al", 0.3516, 0.3395, 0.588], ["O", 0.7277, 0.8518, 0.6251], ["O", 0.6964, 0.5753, 0.8718], ["Al", 0.1918, 0.0804, 0.2778], ["O", 0.3036, 0.0253, 0.8109], ["Al", 0.9923, 0.9373, 0.498], ["O", 0.6245, 0.5671, 0.493], ["Al", 0.5343, 0.4399, 0.8425], ["O", 0.0024, 0.1016, 0.6603], ["O", 0.5144, 0.9728, 0.3343], ["N", 0.747, 0.2532, 0.7364], ["Al", 0.8217, 0.3885, 0.6843], ["O", 0.4697, 0.2067, 0.4783], ["Al", 0.9154, 0.0823, 0.7149], ["O", 0.1652, 0.9404, 0.4834], ["O", 0.2501, 0.6979, 0.5292], ["Al", 0.8354, 0.8604, 0.2995], ["Al", 0.2874, 0.396, 0.473], ["O", 0.8241, 0.1885, 0.3176], ["O", 0.2474, 0.2592, 0.3037], ["O", 0.5907, 0.1127, 0.6435], ["H", 0.092, 0.0605, 0.1993], ["H", 0.7247, 0.6017, 0.287], ["H", 0.344, 0.4477, 0.1847], ["H", 0.2298, 0.2177, 0.2002], ["H", 0.8092, 0.931, 0.831], ["H", 0.0754, 0.1126, 0.8797], ["H", 0.4924, 0.7566, 0.9027], ["H", 0.2432, 0.9359, 0.826]]}, "definitions": "The barrier for holes is the channel's valence edge less the insulator's, and that for electrons is the insulator's conduction edge less the channel's. By our own rule, the glass's valence edge passes over one filled level for every 20 anions, which in oxides usually puts it 0.2 to 0.7 eV under the highest, and with nitrogen can put it further. Its conduction edge passes over up to as many empty levels that are spread over fewer than ten atoms.", "run_times": ["r²SCAN and HSE06 on the channel in our DFT code, 2 runs (3 to 12 atoms): 8 to 30 s each on 16 vCPUs (AMD EPYC, Intel Xeon).", "melt, quench and vibrations of the glass with PET-MAD, 6 runs (124 atoms): 1,336 to 3,092 s each on 4 vCPUs (AMD EPYC, Intel Xeon).", "r²SCAN relaxation of the glass in our DFT code, 6 runs (124 atoms): 96 to 401 s each on 16 vCPUs (AMD EPYC, Intel Xeon).", "levels of the glass in our DFT code, once with HSE06 and twice with dielectric-dependent PBE0, 6 runs (124 atoms): 102 to 258 s each on 16 vCPUs (AMD EPYC, Intel Xeon).", "melt and quench of the film with PET-MAD, 16 runs (150 atoms): 2,369 to 3,642 s each on 4 vCPUs (AMD EPYC).", "relaxation of the sheet on the film with PET-MAD and D3, 16 runs (186 atoms): 298 to 950 s each on 4 vCPUs (AMD EPYC, Intel Xeon).", "r²SCAN+rVV10 relaxation of the stack in our DFT code, 16 runs (186 atoms): 62 to 289 s each on 16 vCPUs (AMD EPYC, Intel Xeon)."]}